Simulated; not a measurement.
{"formula": "CeAgGe", "space_group": "P6_3mc", "property": "altermagnetism and spin splitting", "method": {"name": "r²SCAN", "program": "dft", "known_error": "Its classing of a given order agreed with a second analysis for all 137 antiferromagnets in our tests, so it is as sure as the calculated order and structure."}, "notes": ["These values belong to the calculated collinear order, which may well not be the real one, and another order would have others.", "The remaining notes are on the crystal's structure and ground state.", "r²SCAN leaves the 4f electron of trivalent Ce at the Fermi level, which can make an insulator a metal. A partly filled 4f shell has several states in r²SCAN, and a calculation can end in one that is up to 0.1 eV per atom above the lowest.", "In our tests on intermetallic compounds and pnictides of trivalent Ce, HSE06 closed so narrow a gap in about half, and widened it in most others. So the gap in r²SCAN can be too wide as well as too narrow, and the crystal may be a metal.", "r²SCAN can choose the wrong magnetic order, or give one to a crystal that really has none."], "values": {"is_altermagnet": false, "largest_spin_moment_within_a_sphere_μB": 1.02, "best_other_order_less_best_altermagnet_meV_per_magnetic_atom": -13}, "measured": ["Measured: ordered moment 1.6 μB (for Ce, neutron powder diffraction)."], "structure": {"cell": {"a": 4.55, "c": 7.745}, "sites": [["Ce", "2a", 0, 0, 0], ["Ag", "2b", "1/3", "2/3", 0.2291], ["Ge", "2b", "1/3", "2/3", 0.7869]], "relaxed_in": "r²SCAN", "starting_structure": "a measured one from the Crystallography Open Database"}, "ground_state": {"method": "r²SCAN", "program": "dft", "energy_above_hull_meV_per_atom": 0, "magnetic_order": "antiferromagnetic"}, "notes_on_the_results": {"notes": ["In the calculated order, spins are parallel out to 3.87 Å, and opposed in 2/3 of the Ce–Ce pairs at 4.55 Å and in 2/3 at 5.98 Å. The real crystal's pattern can be another.", "It isn't an altermagnet, since a translation takes one spin's atoms to the other's, which makes the two spins' bands the same at every k-point. Of the orders that were searched, the best altermagnet lies 13 meV per Ce higher. That compares the best order of each sort on the structure and k-points of the search's rougher runs, and so leaves out what each gains by relaxing."]}}